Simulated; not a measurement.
{"formula": "TmNbO4", "space_group": "C2/c", "property": "electronic permittivity and Born charges", "method": {"name": "HSE06 perturbation theory, with the ions held, on the structure from r²SCAN", "program": "our DFT code", "known_error": "In our tests of HSE06 on 19 crystals without moments, the electronic permittivity was typically 2% from the measured one, and at worst 35% too low, but no tested crystal had 4f in the core."}, "notes": ["The indices and the reflectance, at normal incidence, hold well below the gap and above the vibrations, and the polarisability is by Clausius and Mossotti's relation. A single permittivity is a mean over directions, and the single index and the reflectance follow from the mean electronic permittivity. The principal indices are listed lowest first, and the birefringence is their spread.", "Tensors have x along a and y in the plane of a and b, and a Born tensor is that of the atom at its site's listed position, with a row for each direction of the field. An element's sites are numbered in the structure's order.", "The structure's stability wasn't tested in HSE06.", "The remaining notes are on the crystal's structure and ground state.", "Tm is calculated as trivalent, with its 4f electrons held in the core, so their moment and levels are left out. Its PAW file is pslibrary's, regenerated with an added f projector that was set by agreement with VASP.", "Tm's empty 4f level may really lie below the conduction band, and narrow the gap.", "The gap in r²SCAN is usually too narrow, unless a real 4f level lies inside it."], "structure": {"cell": {"a": 7.015, "b": 10.822, "c": 5.054, "beta": 132.14}, "sites": [["Tm", "4e", 0, 0.1281, 0.25], ["Nb", "4e", 0, 0.6097, 0.25], ["O", "8f", 0.1649, 0.2879, 0.663], ["O", "8f", 0.2499, 0.0322, 0.7934]], "relaxed_in": "r²SCAN", "starting_structure": "a calculated one from the Materials Project"}, "values": {"electronic_permittivity": 4.3, "refractive_index": 2.07, "principal_refractive_indices": [2.033, 2.047, 2.138], "birefringence": 0.104, "reflectance_below_the_gap": 0.122, "electronic_polarisability_Å3_per_formula_unit": 8.89, "electronic_permittivity_tensor": [[4.41, 0, -0.19], [0, 4.13, 0], [-0.19, 0, 4.35]], "born_charges_e": [{"site": "Tm", "mean": 4.21, "tensor": [[4.44, 0, -0.12], [0, 3.86, 0], [0.36, 0, 4.33]]}, {"site": "Nb", "mean": 5.55, "tensor": [[5.75, 0, -0.49], [0, 5.36, 0], [-1.01, 0, 5.56]]}, {"site": "O1", "mean": -2.44, "tensor": [[-3.3, 0.96, 0.33], [0.96, -2.46, -0.47], [0.37, -0.35, -1.55]]}, {"site": "O2", "mean": -2.45, "tensor": [[-1.79, 0.13, -0.02], [-0.01, -2.16, -0.67], [-0.04, -0.69, -3.4]]}]}, "ground_state": {"method": "r²SCAN", "program": "our DFT code", "energy_above_hull_meV_per_atom": 0, "magnetic_order_without_4f_moments": "none"}, "notes_on_the_results": {"notes": ["The field's first k-mesh was too coarse, so HSE06's response is from a finer one."]}, "run_times": {"this_property": ["Our DFT code, HSE06 single point (12 atoms, 16 k-points): 22 s on 16 vCPUs (AMD EPYC).", "Our DFT code, HSE06 DFPT permittivity and Born charges with their ground state, 2 runs (12 atoms): 3.9 min (16 k-points) and 7.0 min (75 k-points) on 16 vCPUs (AMD EPYC).", "Together these used 3.0 vCPU-hours."]}}